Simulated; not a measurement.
{"formula": "FeB", "space_group": "Pnma", "property": "relaxed structure and ground state", "method": {"name": "PBE", "program": "dft", "in_general": "The crystal is relaxed with density functional theory in a plane-wave PAW code, using PBE, a GGA functional, with spin. DFT starts from a learned potential's guess (PET-MAD or PET-OMat) where that lies near the starting structure, and from the starting structure too where the guess goes far. A few collinear magnetic orders are tried wherever a moment survives, and the relaxation keeps the starting symmetry unless such an order lowers it. All this is at 0 K, for perfectly ordered crystals, without zero-point energy, spin–orbit coupling, a Hubbard U or long-range dispersion forces."}, "values": {"volume_Å3_per_atom": 7.95, "density_g_per_cm3": 6.96, "formation_energy_eV_per_atom": -0.377, "band_gap_eV": 0.0, "magnetic_order": "ferromagnetic", "net_spin_moment_μB_per_formula_unit": 1.16, "largest_atomic_spin_moment_μB": 1.2}, "structure": {"cell": {"a": 5.409, "b": 2.945, "c": 3.992}, "sites": [["Fe", "4c", 0.1779, 0.25, 0.1206], ["B", "4c", 0.0345, 0.25, 0.6191]], "relaxed_in": "PBE", "starting_structure": "a measured one from the Crystallography Open Database", "before_relaxation": {"space_group": "Pnma", "cell": {"a": 5.502, "b": 2.948, "c": 4.06}, "sites": [["Fe", "4c", 0.1771, 0.25, 0.1199], ["B", "4c", 0.0363, 0.25, 0.6141]]}}, "measured": ["Measured at 300 K: a = 5.502 Å, b = 2.948 Å and c = 4.060 Å (Bocarsly et al., Chemistry of Materials, 2019; COD 4003012). The relaxed volume is 3.4% smaller. In the measured cell, the relaxed fractional coordinates put every atom within 0.03 Å of its measured place."], "notes_on_the_results": {"notes": ["Relaxed FeB: space group Pnma, 8 atoms in the primitive cell, 7.95 Å³ per atom, 6.96 g/cm³", "Neighbours: Fe has 7 B (5 at 2.14 and 2 at 2.15 Å) and 10 Fe at 2.60 to 2.94 Å. B has 2 B at 1.79 Å (111° apart) and 7 Fe (5 at 2.14 and 2 at 2.15 Å).", "Formation energy: −0.377 eV per atom, from ferromagnetic bcc Fe (space group Im-3m) and α-rhombohedral B (space group R-3m).", "Magnetism: ferromagnetic, with a net moment of 1.16 μB per formula unit (μ₀M = 0.853 T). The moments within atomic spheres, whose radii are about 0.4 of each atom's shortest bond and so grow with it, are Fe 1.20, B −0.04 μB.", "This is the lowest state found from 20 collinear starts. On the structure relaxed from parallel spins, rougher runs with fewer k-points give the states these energies in meV per Fe, by the share of Fe–Fe pairs that are opposed: parallel, 0; 1/3 at 2.60 Å and half at 2.89 Å, +33; half at 2.60 Å and none at 2.89 Å, +38; 5/12 at 2.60 Å and 1/4 at 2.89 Å, +43; all at 2.60 Å and none at 2.89 Å, +59. With each relaxed and with the full k-points, the best other state lies 21 meV per Fe higher. The list leaves out further states, from +58 up.", "Band gap (PBE): none, so it is a metal. The density of states at the Fermi level, averaged over about 0.1 eV, is 0.83 per eV per atom. Its spin polarisation is 74%, in favour of the minority spin."]}, "run_times": {"this_calculation": ["PBE single point, 19 runs: from 3 s (8 atoms, 490 k-points, light settings) to 22 s (8 atoms, 1,560 k-points, spin-polarised) on 4 vCPUs, summing to 3.5 min.", "PBE single point, 11 runs (spin-polarised): from 4 s (16 atoms, 270 k-points, light settings) to 64 s (32 atoms, 360 k-points) on 16 vCPUs, summing to 2.4 min.", "PBE relaxation, 5 runs (spin-polarised): from 16 s (8 atoms, 630 k-points, 6 steps) to 2.7 min (16 atoms, 336 k-points, 8 steps) on 16 vCPUs, summing to 10 min.", "PBE relaxation (8 atoms, 600 k-points, 11 steps): 56 s on 4 vCPUs (Intel Xeon).", "PBE single point with band energies (8 atoms, 1,560 k-points, bands at 540 k-points, spin-polarised): 14 s on 16 vCPUs (AMD EPYC).", "Together these used 3.7 vCPU-hours."]}}